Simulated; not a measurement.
{"formula": "Tl2CeBiS4", "space_group": "P2/m", "property": "electric field gradients and quadrupole couplings", "method": {"name": "r²SCAN+rVV10", "program": "dft", "known_error": "In our tests on 74 crystals, none a known magnet or with a U, 83 quadrupole couplings lay typically 10% from the measured ones, but small ones can be far off, and in four salts with nearly degenerate d orbitals Fe's Mössbauer splittings were mostly 1.6 to 3 times too large."}, "notes": ["The gradients are for atoms at rest. Vzz is the tensor's principal value of largest size. A coupling is the size of eQVzz/h, for the isotope's tabulated quadrupole moment Q (Stone, IAEA, INDC(NDS)-0833, 2021, and for Bi arXiv:2503.19488). A site's number counts its element's sites in the structure's order. The gradients are calculated with harder PAW data than usual, which can change the gradients at elements other than Bi by about a tenth.", "Spin–orbit coupling is left out, which can move the gradients at and beside Tl, Ce and Bi. In our tests it moved some heavy elements' by next to nothing, and Bi's in Bi₂Se₃ by over half.", "The gradients are those of the magnetic state, whose order, uneven filling of the orbitals or slight distortion can give a site a gradient or an asymmetry that the structure's symmetry forbids. Where it makes a site's atoms differ, the largest is given. An NQR line leaves out the hyperfine field of that order, which would split it.", "The remaining notes are on the crystal's structure and ground state.", "r²SCAN leaves the 4f electron of trivalent Ce at the Fermi level, which can make an insulator a metal. A partly filled 4f shell has several states in r²SCAN, and a calculation can end in one that is up to 0.1 eV per atom above the lowest.", "Beside the open 4f shell of trivalent Ce, Eu or Yb, the gap in r²SCAN+rVV10 usually opens at the 4f levels, and was 4 to 8 times too narrow in our tests on five oxides.", "With spin–orbit coupling a gap in r²SCAN+rVV10 is usually too narrow, so it needn't be nearer the real one than the gap without.", "r²SCAN+rVV10 can choose the wrong magnetic order, or give one to a crystal that really has none."], "values": {"sites": {"Tl1": {"Vzz_1e21_V_per_m2": -5.55, "asymmetry": 0.19}, "Tl2": {"Vzz_1e21_V_per_m2": -5.98, "asymmetry": 0.05}, "Ce": {"Vzz_1e21_V_per_m2": null}, "Bi": {"Vzz_1e21_V_per_m2": 4.18, "asymmetry": 0.48, "Vzz_axis": "along a", "isotope": "209Bi", "quadrupole_coupling_size_MHz": 42.7, "highest_NQR_line_MHz": 6.97}, "S1": {"Vzz_1e21_V_per_m2": 6.45, "asymmetry": 0.23, "isotope": "33S", "quadrupole_coupling_size_MHz": 10.8, "highest_NQR_line_MHz": 5.46}, "S2": {"Vzz_1e21_V_per_m2": -6.76, "asymmetry": 0.16, "isotope": "33S", "quadrupole_coupling_size_MHz": 11.3, "highest_NQR_line_MHz": 5.7}}}, "structure": {"cell": {"a": 7.178, "b": 4.148, "c": 7.753, "beta": 107.99}, "sites": [["Tl", "1a", 0, 0, 0], ["Tl", "1e", 0.5, 0.5, 0], ["Ce", "1f", 0, 0.5, 0.5], ["Bi", "1g", 0.5, 0, 0.5], ["S", "2m", 0.2374, 0, 0.7084], ["S", "2n", 0.2642, 0.5, 0.2901]], "relaxed_in": "r²SCAN+rVV10", "starting_structure": "a calculated one from the Alexandria database"}, "ground_state": {"method": "r²SCAN+rVV10", "program": "dft", "energy_above_hull_meV_per_atom": 2, "magnetic_order": "antiferromagnetic"}, "notes_on_the_results": {"notes": ["In 10²¹ V/m², Vzz comes out as +4.35 (asymmetry 0.02) at Ce. That isn't given as a value, since the f shell may be partly filled, and this calculation can't be relied on for which of its orbitals are filled.", "By Löwdin's projections, Bi's p orbital along the axis of Vzz holds 0.70 electrons, and the two across it 0.71 each on average. These counts move charge from anions to cations, so they compare only between sites with like neighbours, and to about 0.03 electron. In our tests an imbalance of under 0.2 electron followed the gradient poorly."]}, "run_times": {"this_property": ["r²SCAN+rVV10 single point with electric field gradients (16 atoms, 100 k-points, spin-polarised, 800 eV cutoff): 4.9 min on 16 vCPUs (Intel Xeon).", "r²SCAN+rVV10 single point (16 atoms, 100 k-points, spin-polarised): 82 s on 16 vCPUs (Intel Xeon).", "Together these used 1.7 vCPU-hours."]}}